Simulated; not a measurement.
{"material": "AgTaO₃/Ba₀.₅Sr₀.₅Sn₀.₅Ti₀.₅O₃ on AgTaO₃(001)", "family": "junctions of perovskite oxides", "design": {"substrate": "AgTaO3", "face": "001", "first": "AgTaO3", "second": "Ba0.5Sr0.5Sn0.5Ti0.5O3"}, "junction": "AgTaO₃/Ba₀.₅Sr₀.₅Sn₀.₅Ti₀.₅O₃ on AgTaO₃(001)", "structure": "perovskite", "substrate": "AgTaO₃", "face": "(001)", "method": {"program": "dft", "version": "0.2.0 for most permittivities and relaxations of superlattices", "settings": "PAW at 520 eV. Each layer is relaxed in r²SCAN as a strained bulk crystal. Its band edges are those of a dielectric-dependent hybrid, which is PBE0 with its share of exact exchange set once to the inverse of the layer's electronic permittivity in r²SCAN. r²SCAN adds the shifts from a finer k-mesh and from spin–orbit coupling. The potentials at the atoms of an r²SCAN superlattice line up the two layers, whose middles are held while the interfaces relax, and the barriers are the mean of its two interfaces'."}, "check_against_measurements": {"summary": "The barrier for holes was compared with five measured junctions (Schafranek et al., 2011; Treske et al., 2015; Baniecki et al., 2017; Kim et al., 2019; Hoffmann et al., 2026), which are too few for a verdict. Two of the five are photoemission values that their authors think 0.3 and 0.4 eV too small, and two more junctions were left out since laboratories disagree. Its mean error was 0.58 eV in a value, more than the measured values' mean size of 0.34 eV, and 0.43 eV in a change between two junctions, which beats predicting no change (0.73 eV) only through one of the five. Two barriers calculated as 1.1 eV were measured as 0.16 and 0.30 eV, and one calculated as −0.54 eV as 0.15 eV. HSE06, which hadn't been chosen beforehand, did better on the same five, with 0.37 eV in a value and 0.16 eV in a change. The barrier for electrons did worse than predicting no change, with a mean error of 1.2 eV on six junctions, whose values were derived from valence offsets and gaps, or from tunnelling fits that their authors call underestimates (Kim et al., 2017 and 2019; Cho et al., 2021). Alloys and the gaps are unchecked.", "properties": {"barrier for holes": {"bar": "missed, with too few cases, an error in a change of 0.43 eV, against a bar of 0.35 and 0.73 for predicting no change, and an error in a value of 0.58 eV, against a bar of 0.17", "least_change_taken_as_resolved": "0.75 eV"}}, "failed": {"barrier for electrons": "an error in a change of 0.83 eV, against a bar of 0.13 and 0.27 for predicting no change"}}, "warnings": "An alloy is one small ordered cell, the interfaces are undoped, and the atoms don't vibrate. Whether a layer could be grown, or would relax its strain, separate or take another structure, is untested. Each bulk layer keeps a centre of inversion, so a ferroelectric is calculated unpolarised. The superlattice's free planes can polarise. In five junctions with a titanate, barring their moves in the plane changed the r²SCAN line-up by up to 0.05 eV. Relaxed in the DFT code's r²SCAN, eleven alloys' lattice constants lay from 0.1% below to 0.8% above the interpolated ones, so an alloy's strains can be out by that much. Two B cations in equal amounts are in rock-salt order, whose gap may be far from a random alloy's. The layers share an AO plane at one interface and a BO₂ plane at the other, and the barriers are the mean of the two. Those planes leave no charge even where the cations' valences differ, so any electron gas is left out.", "definitions": "The barrier for electrons is the second layer's conduction edge less the first's, and that for holes is the first's valence edge less the second's. Of the four methods, the last is the result, and the only one that the check against measurements speaks of. The substrate only sets the lattice in the plane. Strain is positive under tension, against a lattice that in an alloy is interpolated linearly between calculated ones.", "barriers_from_the_first_layer_into_the_second_eV": {"r²SCAN": {"electrons": 0.826, "holes": 0.475}, "HSE06": {"electrons": 1.051, "holes": 0.432}, "dielectric-dependent hybrid": {"electrons": 1.154, "holes": 0.73}, "that hybrid with spin–orbit coupling": {"electrons": 1.171, "holes": 0.818}}, "calculated_alignment": "straddling (type I)", "layers": [{"material": "AgTaO₃", "is_an_ordered_model_of_an_alloy": false, "strains_along_the_cell_vectors_in_the_plane_percent": [0.0, 0.0], "principal_strains_in_the_plane_percent": [0.0, 0.0], "strain_along_the_growth_percent": 0.07, "mean_bonds_A": {"Ta–O": 1.99}, "mean_B_O_B_angles_degrees": {"in the plane": 161.3, "across the plane": 162.3}, "electronic_permittivity_r2scan": 5.93, "share_of_exact_exchange": 0.169, "orbitals_of_the_edges_r2scan": {"valence": {"O 2p": 0.436, "Ag 4d": 0.559}, "conduction": {"Ta 5d": 1.0}}, "gap_eV": {"r²SCAN": 2.314, "HSE06": 3.42, "dielectric-dependent hybrid": 3.431, "that hybrid with spin–orbit coupling": 3.324}, "structure_before_relaxing_A": {"symbols": ["O", "O", "O", "O", "O", "O", "O", "O", "O", "O", "O", "O", "Ta", "Ta", "Ta", "Ta", "Ag", "Ag", "Ag", "Ag"], "cell": [[5.554, 0.0, 0.0], [0.0, 5.554, 0.0], [0.0, 0.0, 7.854]], "positions": [[1.24965, 1.52735, -0.196364], [4.02665, 1.24965, 0.196364], [1.52735, 4.30435, -0.196364], [4.30435, 4.02665, 0.196364], [0.277681, 0.0, 1.9635], [2.499319, 2.777, 1.9635], [1.52735, 1.24965, 4.123364], [4.30435, 1.52735, 3.730636], [1.24965, 4.02665, 4.123364], [4.02665, 4.30435, 3.730636], [-0.277681, 0.0, 5.8905], [3.054681, 2.777, 5.8905], [0.0, 0.0, 0.0], [2.777, 2.777, 0.0], [0.0, 0.0, 3.927], [2.777, 2.777, 3.927], [2.777, 0.0, 1.9635], [0.0, 2.777, 1.9635], [2.777, 0.0, 5.8905], [0.0, 2.777, 5.8905]]}, "structure_after_relaxing_A": {"symbols": ["O", "O", "O", "O", "O", "O", "O", "O", "O", "O", "O", "O", "Ta", "Ta", "Ta", "Ta", "Ag", "Ag", "Ag", "Ag"], "cell": [[5.554, 0.0, 0.0], [0.0, 5.554, 0.0], [0.0, 0.131086, 7.859649]], "positions": [[1.218605, 1.688135, 7.64296], [3.995605, 1.219952, 0.21669], [1.558395, 4.465135, 7.64296], [4.335395, 3.996952, 0.21669], [0.306145, 0.032772, 1.964912], [2.470855, 2.809772, 1.964912], [1.558395, 1.285495, 4.146514], [4.335395, 1.622592, 3.713135], [1.218605, 4.062495, 4.146514], [3.995605, 4.399592, 3.713135], [5.247855, 0.098315, 5.894737], [3.083145, 2.875315, 5.894737], [0.0, -0.0, 0.0], [2.777, 2.777, -0.0], [0.0, 0.065543, 3.929825], [2.777, 2.842543, 3.929825], [2.769594, 0.032772, 1.964912], [0.007406, 2.809772, 1.964912], [2.784406, 0.098315, 5.894737], [-0.007406, 2.875315, 5.894737]]}}, {"material": "Ba₀.₅Sr₀.₅Sn₀.₅Ti₀.₅O₃", "is_an_ordered_model_of_an_alloy": true, "strains_along_the_cell_vectors_in_the_plane_percent": [-2.29, -2.29], "principal_strains_in_the_plane_percent": [-2.29, -2.29], "strain_along_the_growth_percent": 1.89, "mean_bonds_A": {"Sn–O": 2.041, "Ti–O": 1.951}, "mean_B_O_B_angles_degrees": {"in the plane": 170.8, "across the plane": 180.0}, "electronic_permittivity_r2scan": 4.66, "share_of_exact_exchange": 0.215, "orbitals_of_the_edges_r2scan": {"valence": {"O 2p": 0.987, "Ti 3d": 0.006}, "conduction": {"O 2p": 0.11, "Ti 3d": 0.844, "Ba 5s": 0.005, "Ba 6s": 0.039}}, "gap_eV": {"r²SCAN": 3.615, "HSE06": 4.903, "dielectric-dependent hybrid": 5.315, "that hybrid with spin–orbit coupling": 5.313}, "structure_before_relaxing_A": {"symbols": ["O", "O", "O", "O", "O", "O", "O", "O", "O", "O", "O", "O", "Sn", "Ti", "Ti", "Sn", "Ba", "Sr", "Ba", "Sr"], "cell": [[5.554, 0.0, 0.0], [0.0, 5.554, 0.0], [0.0, 0.0, 8.151376]], "positions": [[1.24965, 1.52735, -0.203769], [4.02665, 1.24965, 0.203769], [1.52735, 4.30435, -0.203769], [4.30435, 4.02665, 0.203769], [0.277721, 0.0, 2.037844], [2.499279, 2.777, 2.037844], [1.24965, 1.52735, 4.279457], [4.02665, 1.24965, 3.871919], [1.52735, 4.30435, 4.279457], [4.30435, 4.02665, 3.871919], [-0.277721, 0.0, 6.113532], [3.054721, 2.777, 6.113532], [0.0, 0.0, 0.0], [2.777, 2.777, 0.0], [0.0, 0.0, 4.075688], [2.777, 2.777, 4.075688], [2.777, 0.0, 2.037844], [0.0, 2.777, 2.037844], [2.777, 0.0, 6.113532], [0.0, 2.777, 6.113532]]}, "structure_after_relaxing_A": {"symbols": ["O", "O", "O", "O", "O", "O", "O", "O", "O", "O", "O", "O", "Sn", "Ti", "Ti", "Sn", "Ba", "Sr", "Ba", "Sr"], "cell": [[5.554, 0.0, 0.0], [0.0, 5.554, 0.0], [-0.000134, 4.5e-05, 8.19098]], "positions": [[1.513083, 1.333194, 8.190542], [4.267912, 1.55407, 0.000152], [1.285954, 3.999974, 8.190828], [4.040783, 4.220851, 0.000439], [0.000195, 0.000122, 2.089002], [2.776627, 2.776911, 2.006341], [1.222513, 1.491284, 4.095922], [4.109563, 1.263263, 4.095337], [1.444304, 4.290782, 4.095643], [4.331353, 4.062761, 4.095059], [5.553671, -7.7e-05, 6.101979], [2.777239, 2.777134, 6.18464], [-0.0, 0.0, 0.0], [2.777, 2.777, 0.0], [-6.7e-05, 2.2e-05, 4.09549], [2.776933, 2.777022, 4.09549], [2.777019, -4.3e-05, 2.047662], [-1.9e-05, 2.777002, 2.047645], [2.776847, 8.8e-05, 6.143318], [-0.000115, 2.777043, 6.143335]]}}], "superlattice": {"thicknesses_A": {"AgTaO₃": 21.6, "Ba₀.₅Sr₀.₅Sn₀.₅Ti₀.₅O₃": 26.6}, "atoms_held": [1, 3, 6, 8, 11, 14, 17, 20, 23, 26, 29, 31, 34, 36, 39, 42, 45, 48, 51, 53, 56, 59, 63, 66, 70, 73, 76, 79, 82, 85, 89, 92, 95, 98, 102, 105, 108, 111, 115, 118], "structure_before_relaxing_A": {"symbols": ["O", "O", "O", "O", "O", "O", "O", "O", "O", "O", "O", "O", "O", "O", "O", "O", "O", "O", "O", "O", "O", "O", "O", "O", "O", "O", "O", "O", "O", "O", "O", "O", "O", "Ta", "Ta", "Ta", "Ta", "Ta", "Ta", "Ta", "Ta", "Ta", "Ta", "Ta", "Ag", "Ag", "Ag", "Ag", "Ag", "Ag", "Ag", "Ag", "Ag", "Ag", "Ag", "O", "O", "O", "O", "O", "O", "O", "O", "O", "O", "O", "O", "O", "O", "O", "O", "O", "O", "O", "O", "O", "O", "O", "O", "O", "O", "O", "O", "O", "O", "O", "O", "O", "O", "O", "O", "O", "O", "O", "Sn", "Sn", "Sn", "Ti", "Ti", "Ti", "Ti", "Ti", "Ti", "Ti", "Sn", "Sn", "Sn", "Ba", "Ba", "Ba", "Sr", "Sr", "Sr", "Ba", "Ba", "Ba", "Ba", "Sr", "Sr", "Sr"], "cell": [[5.554, 0.0, 0.0], [0.0, 5.554, 0.0], [-0.000436, 0.360633, 48.23472]], "positions": [[1.21817, 1.917681, 48.018031], [1.218605, 1.688135, 7.64296], [1.218605, 1.819221, 15.502609], [3.995605, 1.351038, 8.076339], [3.995605, 1.482124, 15.935988], [1.55796, 4.694681, 48.018031], [1.558395, 4.465135, 7.64296], [1.558395, 4.596221, 15.502609], [4.335395, 4.128038, 8.076339], [4.335395, 4.259124, 15.935988], [0.306145, 0.032772, 1.964912], [0.306145, 0.163858, 9.824561], [0.306145, 0.294944, 17.68421], [2.470855, 2.809772, 1.964912], [2.470855, 2.940858, 9.824561], [2.470855, 3.071944, 17.68421], [1.558395, 1.285495, 4.146514], [1.558395, 1.416581, 12.006163], [1.558395, 1.547667, 19.865812], [4.335395, 1.622592, 3.713135], [4.335395, 1.753678, 11.572784], [4.335395, 1.884764, 19.432433], [1.218605, 4.062495, 4.146514], [1.218605, 4.193581, 12.006163], [1.218605, 4.324667, 19.865812], [3.995605, 4.399592, 3.713135], [3.995605, 4.530678, 11.572784], [3.995605, 4.661764, 19.432433], [5.247855, 0.098315, 5.894737], [5.247855, 0.229401, 13.754386], [3.083145, 2.875315, 5.894737], [3.083145, 3.006401, 13.754386], [3.083145, 3.137487, 21.614035], [0.0, -0.0, -0.0], [0.0, 0.131086, 7.859649], [0.0, 0.262172, 15.719298], [2.777, 2.908086, 7.859649], [2.777, 3.039172, 15.719298], [0.0, 0.065543, 3.929825], [0.0, 0.196629, 11.789474], [0.0, 0.327715, 19.649123], [2.777, 2.842543, 3.929825], [2.777, 2.973629, 11.789474], [2.777, 3.104715, 19.649123], [2.769594, 0.032772, 1.964912], [2.769594, 0.163858, 9.824561], [2.769594, 0.294944, 17.68421], [0.007406, 2.809772, 1.964912], [0.007406, 2.940858, 9.824561], [0.007406, 3.071944, 17.68421], [2.784406, 0.098315, 5.894737], [2.784406, 0.229401, 13.754386], [5.546594, 2.875315, 5.894737], [5.546594, 3.006401, 13.754386], [5.546594, 3.137487, 21.614035], [1.513183, 1.693647, 23.661342], [1.513049, 1.693692, 31.852322], [1.512915, 1.693737, 40.043302], [4.267878, 1.914568, 23.661932], [4.267744, 1.914613, 31.852912], [4.26761, 1.914658, 40.043892], [4.267912, 1.55407, 0.000152], [1.286054, 4.360427, 23.661628], [1.28592, 4.360472, 31.852608], [1.285786, 4.360517, 40.043588], [4.040749, 4.581349, 23.662219], [4.040615, 4.581394, 31.853199], [4.040481, 4.581439, 40.044179], [4.040783, 4.220851, 0.000439], [0.000161, 0.36062, 25.750782], [2.7e-05, 0.360665, 33.941762], [-0.000107, 0.36071, 42.132742], [2.776593, 3.137409, 25.668121], [2.776459, 3.137454, 33.859101], [2.776325, 3.137499, 42.050081], [1.222479, 1.851782, 27.757702], [1.222345, 1.851827, 35.948682], [1.222211, 1.851872, 44.139662], [4.109529, 1.623761, 27.757117], [4.109395, 1.623806, 35.948097], [4.109261, 1.623851, 44.139077], [1.44427, 4.65128, 27.757423], [1.444136, 4.651325, 35.948403], [1.444002, 4.65137, 44.139383], [4.331319, 4.423259, 27.756839], [4.331185, 4.423304, 35.947819], [4.331051, 4.423349, 44.138799], [5.553771, 0.360376, 21.572779], [5.553637, 0.360421, 29.763759], [5.553503, 0.360466, 37.954739], [5.553369, 0.360511, 46.145719], [2.777205, 3.137632, 29.84642], [2.777071, 3.137677, 38.0374], [2.776937, 3.137722, 46.22838], [-3.4e-05, 0.360498, 23.66178], [-0.000168, 0.360543, 31.85276], [-0.000302, 0.360588, 40.04374], [2.776966, 3.137498, 23.66178], [2.776832, 3.137543, 31.85276], [2.776698, 3.137588, 40.04374], [2.777, 2.777, -0.0], [-0.000101, 0.36052, 27.75727], [-0.000235, 0.360565, 35.94825], [-0.000369, 0.36061, 44.13923], [2.776899, 3.13752, 27.75727], [2.776765, 3.137565, 35.94825], [2.776631, 3.13761, 44.13923], [2.776985, 0.360455, 25.709442], [2.776851, 0.3605, 33.900422], [2.776717, 0.360545, 42.091402], [-5.3e-05, 3.1375, 25.709425], [-0.000187, 3.137545, 33.900405], [-0.000321, 3.13759, 42.091385], [2.776947, 0.360541, 21.614118], [2.776813, 0.360586, 29.805098], [2.776679, 0.360631, 37.996078], [2.776545, 0.360676, 46.187058], [-0.000149, 3.137541, 29.805115], [-0.000283, 3.137586, 37.996095], [-0.000417, 3.137631, 46.187075]]}, "structure_after_relaxing_A": {"symbols": ["O", "O", "O", "O", "O", "O", "O", "O", "O", "O", "O", "O", "O", "O", "O", "O", "O", "O", "O", "O", "O", "O", "O", "O", "O", "O", "O", "O", "O", "O", "O", "O", "O", "Ta", "Ta", "Ta", "Ta", "Ta", "Ta", "Ta", "Ta", "Ta", "Ta", "Ta", "Ag", "Ag", "Ag", "Ag", "Ag", "Ag", "Ag", "Ag", "Ag", "Ag", "Ag", "O", "O", "O", "O", "O", "O", "O", "O", "O", "O", "O", "O", "O", "O", "O", "O", "O", "O", "O", "O", "O", "O", "O", "O", "O", "O", "O", "O", "O", "O", "O", "O", "O", "O", "O", "O", "O", "O", "O", "Sn", "Sn", "Sn", "Ti", "Ti", "Ti", "Ti", "Ti", "Ti", "Ti", "Sn", "Sn", "Sn", "Ba", "Ba", "Ba", "Sr", "Sr", "Sr", "Ba", "Ba", "Ba", "Ba", "Sr", "Sr", "Sr"], "cell": [[5.554, 0.0, 0.0], [0.0, 5.554, 0.0], [-0.000436, 0.360633, 48.23472]], "positions": [[1.381943, 1.773963, 48.049655], [1.218605, 1.688135, 7.64296], [1.211425, 1.833342, 15.537791], [3.995605, 1.351038, 8.076339], [3.984638, 1.46785, 15.936706], [1.324514, 4.491278, 48.04916], [1.558395, 4.465135, 7.64296], [1.574329, 4.612946, 15.489176], [4.335395, 4.128038, 8.076339], [4.370392, 4.237439, 15.899198], [0.242002, 0.018608, 1.964432], [0.306145, 0.163858, 9.824561], [0.263015, 0.249864, 17.672471], [2.548641, 2.776362, 1.93983], [2.470855, 2.940858, 9.824561], [2.524344, 3.159292, 17.673007], [1.580532, 1.265806, 4.110123], [1.558395, 1.416581, 12.006163], [1.576232, 1.54742, 19.697619], [4.375413, 1.650463, 3.723165], [4.335395, 1.753678, 11.572784], [4.332317, 1.879269, 19.490921], [1.197392, 4.035522, 4.098858], [1.218605, 4.193581, 12.006163], [1.226759, 4.33392, 19.868805], [3.963462, 4.440125, 3.717593], [3.995605, 4.530678, 11.572784], [3.979691, 4.699102, 19.535832], [5.25408, 0.09164, 5.894955], [5.247855, 0.229401, 13.754386], [3.065926, 2.872221, 5.888356], [3.083145, 3.006401, 13.754386], [2.941753, 3.080539, 21.615387], [0.005097, -0.003271, 0.029898], [0.0, 0.131086, 7.859649], [0.00487, 0.270249, 15.698424], [2.777, 2.908086, 7.859649], [2.791736, 3.055211, 15.727495], [0.043934, 0.061975, 3.952249], [0.0, 0.196629, 11.789474], [0.013281, 0.30857, 19.618915], [2.831097, 2.853517, 3.891133], [2.777, 2.973629, 11.789474], [2.78121, 3.08667, 19.672828], [2.803296, 0.075896, 1.888974], [2.769594, 0.163858, 9.824561], [2.770863, 0.282491, 17.650705], [0.012124, 2.814631, 1.873743], [0.007406, 2.940858, 9.824561], [0.019512, 3.066137, 17.692758], [2.783658, 0.101371, 5.886225], [2.784406, 0.229401, 13.754386], [5.552314, 2.86652, 5.880414], [5.546594, 3.006401, 13.754386], [5.550009, 3.104834, 21.837638], [1.44656, 1.747992, 23.714456], [1.513049, 1.693692, 31.852322], [1.515, 1.691525, 40.037947], [4.153733, 1.785208, 23.812138], [4.267744, 1.914613, 31.852912], [4.266862, 1.918423, 40.061396], [4.182069, 1.457284, 0.010563], [1.394164, 4.438184, 23.651996], [1.28592, 4.360472, 31.852608], [1.280587, 4.360232, 40.040158], [4.116134, 4.48916, 23.77063], [4.040615, 4.581394, 31.853199], [4.036571, 4.585154, 40.062806], [4.104378, 4.226189, 0.037896], [0.034976, 0.321703, 25.785844], [2.7e-05, 0.360665, 33.941762], [0.0245, 0.371944, 42.140158], [2.724753, 3.140294, 25.70309], [2.776459, 3.137454, 33.859101], [2.739785, 3.13988, 42.062066], [1.246718, 1.817265, 27.785214], [1.222345, 1.851827, 35.948682], [1.25095, 1.82433, 44.194433], [4.133904, 1.642893, 27.75502], [4.109395, 1.623806, 35.948097], [4.143195, 1.662001, 44.110235], [1.418034, 4.612407, 27.811281], [1.444136, 4.651325, 35.948403], [1.40615, 4.626964, 44.182209], [4.302128, 4.437161, 27.768251], [4.331185, 4.423304, 35.947819], [4.301386, 4.467132, 44.106132], [5.473292, 0.436336, 21.601846], [5.54367, 0.360645, 29.77449], [5.553503, 0.360466, 37.954739], [5.480631, 0.371425, 46.201498], [2.7872, 3.12878, 29.862509], [2.777071, 3.137677, 38.0374], [2.880891, 3.157867, 46.232616], [0.000643, 0.343339, 23.692532], [-0.000168, 0.360543, 31.85276], [-0.001594, 0.362987, 40.045836], [2.791614, 3.111387, 23.751097], [2.776832, 3.137543, 31.85276], [2.769351, 3.139088, 40.050802], [2.750493, 2.769665, 0.034403], [0.003571, 0.347382, 27.771488], [-0.000235, 0.360565, 35.94825], [-0.008789, 0.366597, 44.137049], [2.774337, 3.127163, 27.78838], [2.776765, 3.137565, 35.94825], [2.77749, 3.145061, 44.159235], [2.778121, 0.344385, 25.754012], [2.776851, 0.3605, 33.900422], [2.77644, 0.363867, 42.104441], [0.00182, 3.122219, 25.718541], [-0.000187, 3.137545, 33.900405], [-0.003036, 3.140292, 42.104937], [2.771108, 0.314022, 21.75685], [2.777041, 0.35667, 29.815217], [2.776679, 0.360631, 37.996078], [2.771457, 0.369456, 46.194183], [-0.000447, 3.133797, 29.812422], [-0.000283, 3.137586, 37.996095], [-0.010263, 3.137918, 46.200513]]}}, "run_times": ["r²SCAN relaxation of a strained layer in the DFT code, 4 runs (20 atoms): 20 to 75 s each on 16 vCPUs (AMD EPYC, Intel Xeon).", "r²SCAN bands and permittivity of a strained layer in the DFT code, 2 runs (20 atoms): 118 to 212 s each on 16 vCPUs (Intel Xeon).", "r²SCAN, HSE06, dielectric-dependent hybrid and spin–orbit levels of a strained layer in the DFT code, 2 runs (20 atoms): 158 to 169 s each on 16 vCPUs (AMD EPYC).", "r²SCAN relaxation of the superlattice (120 atoms): 365 s on 16 vCPUs (Intel Xeon)."]}